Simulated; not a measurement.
{"formula": "LaCo2As2", "space_group": "I4/mmm", "property": "electric field gradients and quadrupole couplings", "method": {"name": "r²SCAN", "program": "dft", "known_error": "In our tests on 74 crystals, none a known magnet or with a U, 83 quadrupole couplings lay typically 10% from the measured ones, but small ones can be far off, and in four salts with nearly degenerate d orbitals Fe's Mössbauer splittings were mostly 1.6 to 3 times too large."}, "notes": ["The gradients are for atoms at rest. Vzz is the tensor's principal value of largest size. A coupling is the size of eQVzz/h, for the isotope's tabulated quadrupole moment Q (Stone, IAEA, INDC(NDS)-0833, 2021).", "The gradients are those of the magnetic state, whose order, uneven filling of the orbitals or slight distortion can give a site a gradient or an asymmetry that the structure's symmetry forbids. Where it makes a site's atoms differ, the largest is given. An NQR line leaves out the hyperfine field of that order, which would split it.", "The remaining notes are on the crystal's structure and ground state.", "r²SCAN puts the magnetic metals Cr, Fe and Co too low in energy beside many of their compounds, so one that has been made can seem unstable, most of all where that element is among its competing phases.", "r²SCAN can give a metal moments that are too large, or that the real one lacks, and can choose the wrong order."], "caution": "Some of these results are doubtful; see the notes after them.", "structure": {"cell": {"a": 4.075, "c": 10.39}, "sites": [["La", "2a", 0, 0, 0], ["Co", "4d", 0, 0.5, 0.25], ["As", "4e", 0, 0, 0.359]], "relaxed_in": "r²SCAN", "starting_structure": "a calculated one from the Materials Project"}, "values": {"sites": {"La": {"Vzz_1e21_V_per_m2": -2.29, "asymmetry": 0.0, "isotope": "139La", "quadrupole_coupling_size_MHz": 11.4, "highest_NQR_line_MHz": 2.44}, "Co": {"Vzz_1e21_V_per_m2": -3.14, "asymmetry": 0.0, "isotope": "59Co", "quadrupole_coupling_size_MHz": 31.8, "highest_NQR_line_MHz": 6.82}, "As": {"Vzz_1e21_V_per_m2": 11.8, "asymmetry": 0.0, "Vzz_axis": "along c", "isotope": "75As", "quadrupole_coupling_size_MHz": 88.4, "highest_NQR_line_MHz": 44.2}}}, "ground_state": {"method": "r²SCAN", "program": "dft", "energy_above_hull_meV_per_atom": 59, "magnetic_order": "ferromagnetic"}, "notes_on_the_results": {"notes": ["By Löwdin's projections, As's p orbital along the axis of Vzz holds 1.15 electrons, and the two across it 1.30 each on average. These counts move charge from anions to cations, so they compare only between sites with like neighbours, and to about 0.03 electron. In our tests an imbalance of under 0.2 electron followed the gradient poorly.", "At La and Co, a coarser mesh of k-points may change the gradient by up to a quarter, or by 0.04 × 10²¹ V/m² where it is small.", "The remaining notes are on the crystal's structure and ground state.", "Learned potentials relaxed some other structures of this formula and put them higher, and DFT didn't calculate them, so one may still be lower."]}, "run_times": {"this_property": ["r²SCAN single point with electric field gradients (5 atoms, 4,608 k-points, spin-polarised): 26 s on 16 vCPUs (AMD EPYC).", "r²SCAN single point with electric field gradients (5 atoms, 2,048 k-points, spin-polarised): 68 s on 4 vCPUs (AMD EPYC).", "r²SCAN single point (5 atoms, 972 k-points, spin-polarised): 40 s on 4 vCPUs (AMD EPYC).", "Together these used 14 vCPU-minutes."]}}